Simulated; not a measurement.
{"material": "SrTiO₃/Sr₀.₅Pb₀.₅Hf₀.₇₅Ti₀.₂₅O₃ on KTaO₃(001)", "family": "junctions of perovskite oxides", "design": {"substrate": "KTaO3", "face": "001", "first": "SrTiO3", "second": "Sr0.5Pb0.5Hf0.75Ti0.25O3"}, "junction": "SrTiO₃/Sr₀.₅Pb₀.₅Hf₀.₇₅Ti₀.₂₅O₃ on KTaO₃(001)", "structure": "perovskite", "substrate": "KTaO₃", "face": "(001)", "method": {"program": "dft", "version": "0.2.0 for most permittivities and relaxations of superlattices", "settings": "PAW at 520 eV. Each layer is relaxed in r²SCAN as a strained bulk crystal. Its band edges are those of a dielectric-dependent hybrid, which is PBE0 with its share of exact exchange set once to the inverse of the layer's electronic permittivity in r²SCAN. r²SCAN adds the shifts from a finer k-mesh and from spin–orbit coupling. The potentials at the atoms of an r²SCAN superlattice line up the two layers, whose middles are held while the interfaces relax, and the barriers are the mean of its two interfaces'."}, "check_against_measurements": {"summary": "The barrier for holes was compared with five measured junctions (Schafranek et al., 2011; Treske et al., 2015; Baniecki et al., 2017; Kim et al., 2019; Hoffmann et al., 2026), which are too few for a verdict. Two of the five are photoemission values that their authors think 0.3 and 0.4 eV too small, and two more junctions were left out since laboratories disagree. Its mean error was 0.58 eV in a value, more than the measured values' mean size of 0.34 eV, and 0.43 eV in a change between two junctions, which beats predicting no change (0.73 eV) only through one of the five. Two barriers calculated as 1.1 eV were measured as 0.16 and 0.30 eV, and one calculated as −0.54 eV as 0.15 eV. HSE06, which hadn't been chosen beforehand, did better on the same five, with 0.37 eV in a value and 0.16 eV in a change. The barrier for electrons did worse than predicting no change, with a mean error of 1.2 eV on six junctions, whose values were derived from valence offsets and gaps, or from tunnelling fits that their authors call underestimates (Kim et al., 2017 and 2019; Cho et al., 2021). Alloys and the gaps are unchecked.", "properties": {"barrier for holes": {"bar": "missed, with too few cases, an error in a change of 0.43 eV, against a bar of 0.35 and 0.73 for predicting no change, and an error in a value of 0.58 eV, against a bar of 0.17", "least_change_taken_as_resolved": "0.75 eV"}}, "failed": {"barrier for electrons": "an error in a change of 0.83 eV, against a bar of 0.13 and 0.27 for predicting no change"}}, "warnings": "An alloy is one small ordered cell, the interfaces are undoped, and the atoms don't vibrate. Whether a layer could be grown, or would relax its strain, separate or take another structure, is untested. Each bulk layer keeps a centre of inversion, so a ferroelectric is calculated unpolarised. The superlattice's free planes can polarise. In five junctions with a titanate, barring their moves in the plane changed the r²SCAN line-up by up to 0.05 eV. Relaxed in the DFT code's r²SCAN, eleven alloys' lattice constants lay from 0.1% below to 0.8% above the interpolated ones, so an alloy's strains can be out by that much. Two B cations in equal amounts are in rock-salt order, whose gap may be far from a random alloy's. The layers share an AO plane at one interface and a BO₂ plane at the other, and the barriers are the mean of the two. Those planes leave no charge even where the cations' valences differ, so any electron gas is left out.", "definitions": "The barrier for electrons is the second layer's conduction edge less the first's, and that for holes is the first's valence edge less the second's. Of the four methods, the last is the result, and the only one that the check against measurements speaks of. The substrate only sets the lattice in the plane. Strain is positive under tension, against a lattice that in an alloy is interpolated linearly between calculated ones.", "barriers_from_the_first_layer_into_the_second_eV": {"r²SCAN": {"electrons": 0.791, "holes": -0.407}, "HSE06": {"electrons": 0.835, "holes": -0.664}, "dielectric-dependent hybrid": {"electrons": 0.882, "holes": -0.535}, "that hybrid with spin–orbit coupling": {"electrons": 0.868, "holes": -0.539}}, "calculated_alignment": "staggered (type II)", "layers": [{"material": "SrTiO₃", "is_an_ordered_model_of_an_alloy": false, "strains_along_the_cell_vectors_in_the_plane_percent": [2.15, 2.15], "principal_strains_in_the_plane_percent": [2.15, 2.15], "strain_along_the_growth_percent": -1.34, "mean_bonds_A": {"Ti–O": 1.976}, "mean_B_O_B_angles_degrees": {"in the plane": 174.3, "across the plane": 171.3}, "electronic_permittivity_r2scan": 5.69, "share_of_exact_exchange": 0.176, "orbitals_of_the_edges_r2scan": {"valence": {"O 2p": 0.998}, "conduction": {"O 2p": 0.008, "Ti 3d": 0.992}}, "gap_eV": {"r²SCAN": 2.226, "HSE06": 3.309, "dielectric-dependent hybrid": 3.376, "that hybrid with spin–orbit coupling": 3.371}, "structure_before_relaxing_A": {"symbols": ["O", "O", "O", "O", "O", "O", "O", "O", "O", "O", "O", "O", "Ti", "Ti", "Ti", "Ti", "Sr", "Sr", "Sr", "Sr"], "cell": [[5.643, 0.0, 0.0], [0.0, 5.643, 0.0], [0.0, 0.0, 7.712735]], "positions": [[1.269675, 1.551825, -0.192821], [4.091175, 1.269675, 0.192821], [1.551825, 4.373325, -0.192821], [4.373325, 4.091175, 0.192821], [0.282146, 0.0, 1.928184], [2.539354, 2.8215, 1.928184], [1.269675, 1.551825, 4.049189], [4.091175, 1.269675, 3.663546], [1.551825, 4.373325, 4.049189], [4.373325, 4.091175, 3.663546], [-0.282146, 0.0, 5.784551], [3.103646, 2.8215, 5.784551], [0.0, 0.0, 0.0], [2.8215, 2.8215, 0.0], [0.0, 0.0, 3.856367], [2.8215, 2.8215, 3.856367], [2.8215, 0.0, 1.928184], [0.0, 2.8215, 1.928184], [2.8215, 0.0, 5.784551], [0.0, 2.8215, 5.784551]]}, "structure_after_relaxing_A": {"symbols": ["O", "O", "O", "O", "O", "O", "O", "O", "O", "O", "O", "O", "Ti", "Ti", "Ti", "Ti", "Sr", "Sr", "Sr", "Sr"], "cell": [[5.643, 0.0, 0.0], [0.0, 5.643, 0.0], [0.0, 0.0, 7.70737]], "positions": [[1.410666, 1.41084, 7.608095], [4.232166, 1.41066, 0.099275], [1.410834, 4.23234, 7.608095], [4.232334, 4.23216, 0.099275], [0.146539, 3e-05, 1.926843], [2.674961, 2.82153, 1.926843], [1.410666, 1.41084, 3.95296], [4.232166, 1.41066, 3.75441], [1.410834, 4.23234, 3.95296], [4.232334, 4.23216, 3.75441], [5.496461, -3e-05, 5.780528], [2.968039, 2.82147, 5.780528], [0.0, 0.0, 0.0], [2.8215, 2.8215, 0.0], [0.0, -0.0, 3.853685], [2.8215, 2.8215, 3.853685], [2.817383, -4.8e-05, 1.926843], [0.004117, 2.821452, 1.926843], [2.825617, 4.8e-05, 5.780528], [-0.004117, 2.821548, 5.780528]]}}, {"material": "Sr₀.₅Pb₀.₅Hf₀.₇₅Ti₀.₂₅O₃", "is_an_ordered_model_of_an_alloy": true, "strains_along_the_cell_vectors_in_the_plane_percent": [-1.59, -1.59], "principal_strains_in_the_plane_percent": [-1.59, -1.59], "strain_along_the_growth_percent": 1.72, "mean_bonds_A": {"Hf–O": 2.07, "Ti–O": 1.975}, "mean_B_O_B_angles_degrees": {"in the plane": 159.6, "across the plane": 167.6}, "electronic_permittivity_r2scan": 5.24, "share_of_exact_exchange": 0.191, "orbitals_of_the_edges_r2scan": {"valence": {"O 2p": 0.757, "Pb 6s": 0.236}, "conduction": {"O 2p": 0.019, "Hf 5d": 0.207, "Ti 3d": 0.759, "Pb 6p": 0.009}}, "gap_eV": {"r²SCAN": 2.611, "HSE06": 3.48, "dielectric-dependent hybrid": 3.722, "that hybrid with spin–orbit coupling": 3.7}, "structure_before_relaxing_A": {"symbols": ["O", "O", "O", "O", "O", "O", "O", "O", "O", "O", "O", "O", "Hf", "Hf", "Hf", "Ti", "Sr", "Pb", "Sr", "Pb"], "cell": [[5.643, 0.0, 0.0], [0.0, 5.643, 0.0], [0.0, 0.0, 8.187209]], "positions": [[1.269675, 1.551825, -0.204683], [4.091175, 1.269675, 0.204683], [1.551825, 4.373325, -0.204683], [4.373325, 4.091175, 0.204683], [0.282147, 0.0, 2.046802], [2.539353, 2.8215, 2.046802], [1.551825, 1.269675, 4.298287], [4.373325, 1.551825, 3.888922], [1.269675, 4.091175, 4.298287], [4.091175, 4.373325, 3.888922], [-0.282147, 0.0, 6.140407], [3.103647, 2.8215, 6.140407], [0.0, 0.0, 0.0], [2.8215, 2.8215, 0.0], [0.0, 0.0, 4.093605], [2.8215, 2.8215, 4.093605], [2.8215, 0.0, 2.046802], [0.0, 2.8215, 2.046802], [2.8215, 0.0, 6.140407], [0.0, 2.8215, 6.140407]]}, "structure_after_relaxing_A": {"symbols": ["O", "O", "O", "O", "O", "O", "O", "O", "O", "O", "O", "O", "Hf", "Hf", "Hf", "Ti", "Sr", "Pb", "Sr", "Pb"], "cell": [[5.643, 0.0, 0.0], [0.0, 5.643, 0.0], [-0.040039, -0.027528, 8.248537]], "positions": [[1.034539, 1.720764, 8.228052], [3.889875, 1.070486, 0.174496], [1.713085, 4.544986, 8.074041], [4.568422, 3.894709, 0.020485], [0.160873, -0.153234, 2.06705], [2.626919, 2.940925, 2.111029], [1.582898, 1.285979, 4.144477], [4.266345, 1.535616, 3.927647], [1.336615, 4.079856, 4.32089], [4.020063, 4.329493, 4.10406], [5.442087, 0.125707, 6.181488], [2.976042, 2.674547, 6.137508], [-0.0, -0.0, 0.0], [2.8215, 2.8215, 0.0], [-0.02002, -0.013764, 4.124269], [2.80148, 2.807736, 4.124269], [2.799014, -0.019632, 2.155398], [0.06394, 2.851106, 2.085375], [2.803947, -0.007895, 6.09314], [-0.103979, 2.764366, 6.163162]]}}], "superlattice": {"thicknesses_A": {"Sr₀.₅Pb₀.₅Hf₀.₇₅Ti₀.₂₅O₃": 22.7, "SrTiO₃": 25.0}, "atoms_held": [1, 3, 6, 8, 11, 14, 17, 20, 23, 26, 29, 31, 34, 36, 39, 42, 45, 48, 51, 53, 56, 59, 63, 66, 70, 73, 76, 79, 82, 85, 89, 92, 95, 98, 102, 105, 108, 111, 115, 118], "structure_before_relaxing_A": {"symbols": ["O", "O", "O", "O", "O", "O", "O", "O", "O", "O", "O", "O", "O", "O", "O", "O", "O", "O", "O", "O", "O", "O", "O", "O", "O", "O", "O", "O", "O", "O", "O", "O", "O", "Hf", "Hf", "Hf", "Hf", "Hf", "Hf", "Hf", "Hf", "Ti", "Ti", "Ti", "Sr", "Sr", "Sr", "Pb", "Pb", "Pb", "Sr", "Sr", "Pb", "Pb", "Pb", "O", "O", "O", "O", "O", "O", "O", "O", "O", "O", "O", "O", "O", "O", "O", "O", "O", "O", "O", "O", "O", "O", "O", "O", "O", "O", "O", "O", "O", "O", "O", "O", "O", "O", "O", "O", "O", "O", "O", "Ti", "Ti", "Ti", "Ti", "Ti", "Ti", "Ti", "Ti", "Ti", "Ti", "Ti", "Ti", "Ti", "Sr", "Sr", "Sr", "Sr", "Sr", "Sr", "Sr", "Sr", "Sr", "Sr", "Sr", "Sr", "Sr"], "cell": [[5.643, 0.0, 0.0], [0.0, 5.643, 0.0], [-0.110107, -0.075702, 47.732429]], "positions": [[0.964471, 1.67259, 47.711944], [1.034539, 1.720764, 8.228052], [0.9945, 1.693236, 16.476589], [3.849836, 1.042958, 8.423033], [3.809797, 1.01543, 16.67157], [1.643017, 4.496812, 47.557933], [1.713085, 4.544986, 8.074041], [1.673046, 4.517458, 16.322578], [4.528383, 3.867181, 8.269022], [4.488344, 3.839653, 16.517559], [0.160873, 5.489766, 2.06705], [0.120834, 5.462238, 10.315587], [0.080795, 5.43471, 18.564124], [2.626919, 2.940925, 2.111029], [2.58688, 2.913397, 10.359566], [2.546841, 2.885869, 18.608103], [1.582898, 1.285979, 4.144477], [1.542859, 1.258451, 12.393014], [1.50282, 1.230923, 20.641551], [4.266345, 1.535616, 3.927647], [4.226306, 1.508088, 12.176184], [4.186267, 1.48056, 20.424721], [1.336615, 4.079856, 4.32089], [1.296576, 4.052328, 12.569427], [1.256537, 4.0248, 20.817964], [4.020063, 4.329493, 4.10406], [3.980024, 4.301965, 12.352597], [3.939985, 4.274437, 20.601134], [5.442087, 0.125707, 6.181488], [5.402048, 0.098179, 14.430025], [2.976042, 2.674547, 6.137508], [2.936003, 2.647019, 14.386045], [2.895964, 2.619491, 22.634582], [0.0, -0.0, -0.0], [5.602961, 5.615472, 8.248537], [5.562922, 5.587944, 16.497074], [2.781461, 2.793972, 8.248537], [2.741422, 2.766444, 16.497074], [5.62298, 5.629236, 4.124269], [5.582941, 5.601708, 12.372806], [5.542902, 5.57418, 20.621343], [2.80148, 2.807736, 4.124269], [2.761441, 2.780208, 12.372806], [2.721402, 2.75268, 20.621343], [2.799014, 5.623368, 2.155398], [2.758975, 5.59584, 10.403935], [2.718936, 5.568312, 18.652472], [0.06394, 2.851106, 2.085375], [0.023901, 2.823578, 10.333912], [-0.016138, 2.79605, 18.582449], [2.803947, -0.007895, 6.09314], [2.763908, 5.607577, 14.341677], [5.539021, 2.764366, 6.163162], [5.498982, 2.736838, 14.411699], [5.458943, 2.70931, 22.660236], [1.300559, 1.335138, 24.511044], [1.300559, 1.335138, 32.218414], [1.300559, 1.335138, 39.925784], [4.122059, 1.334958, 24.709594], [4.122059, 1.334958, 32.416964], [4.122059, 1.334958, 40.124334], [4.232166, 1.41066, 0.099275], [1.300727, 4.156638, 24.511044], [1.300727, 4.156638, 32.218414], [1.300727, 4.156638, 39.925784], [4.122227, 4.156458, 24.709594], [4.122227, 4.156458, 32.416964], [4.122227, 4.156458, 40.124334], [4.232334, 4.23216, 0.099275], [0.036432, 5.567328, 26.537162], [0.036432, 5.567328, 34.244532], [0.036432, 5.567328, 41.951902], [2.564854, 2.745828, 26.537162], [2.564854, 2.745828, 34.244532], [2.564854, 2.745828, 41.951902], [1.300559, 1.335138, 28.563279], [1.300559, 1.335138, 36.270649], [1.300559, 1.335138, 43.978019], [4.122059, 1.334958, 28.364729], [4.122059, 1.334958, 36.072099], [4.122059, 1.334958, 43.779469], [1.300727, 4.156638, 28.563279], [1.300727, 4.156638, 36.270649], [1.300727, 4.156638, 43.978019], [4.122227, 4.156458, 28.364729], [4.122227, 4.156458, 36.072099], [4.122227, 4.156458, 43.779469], [5.386354, 5.567268, 22.683477], [5.386354, 5.567268, 30.390847], [5.386354, 5.567268, 38.098217], [5.386354, 5.567268, 45.805587], [2.857932, 2.745768, 30.390847], [2.857932, 2.745768, 38.098217], [2.857932, 2.745768, 45.805587], [5.532893, 5.567298, 24.610319], [5.532893, 5.567298, 32.317689], [5.532893, 5.567298, 40.025059], [2.711393, 2.745798, 24.610319], [2.711393, 2.745798, 32.317689], [2.711393, 2.745798, 40.025059], [2.8215, 2.8215, -0.0], [5.532893, 5.567298, 28.464004], [5.532893, 5.567298, 36.171374], [5.532893, 5.567298, 43.878744], [2.711393, 2.745798, 28.464004], [2.711393, 2.745798, 36.171374], [2.711393, 2.745798, 43.878744], [2.707276, 5.56725, 26.537162], [2.707276, 5.56725, 34.244532], [2.707276, 5.56725, 41.951902], [5.53701, 2.74575, 26.537162], [5.53701, 2.74575, 34.244532], [5.53701, 2.74575, 41.951902], [2.71551, 5.567346, 22.683477], [2.71551, 5.567346, 30.390847], [2.71551, 5.567346, 38.098217], [2.71551, 5.567346, 45.805587], [5.528776, 2.745846, 30.390847], [5.528776, 2.745846, 38.098217], [5.528776, 2.745846, 45.805587]]}, "structure_after_relaxing_A": {"symbols": ["O", "O", "O", "O", "O", "O", "O", "O", "O", "O", "O", "O", "O", "O", "O", "O", "O", "O", "O", "O", "O", "O", "O", "O", "O", "O", "O", "O", "O", "O", "O", "O", "O", "Hf", "Hf", "Hf", "Hf", "Hf", "Hf", "Hf", "Hf", "Ti", "Ti", "Ti", "Sr", "Sr", "Sr", "Pb", "Pb", "Pb", "Sr", "Sr", "Pb", "Pb", "Pb", "O", "O", "O", "O", "O", "O", "O", "O", "O", "O", "O", "O", "O", "O", "O", "O", "O", "O", "O", "O", "O", "O", "O", "O", "O", "O", "O", "O", "O", "O", "O", "O", "O", "O", "O", "O", "O", "O", "O", "Ti", "Ti", "Ti", "Ti", "Ti", "Ti", "Ti", "Ti", "Ti", "Ti", "Ti", "Ti", "Ti", "Sr", "Sr", "Sr", "Sr", "Sr", "Sr", "Sr", "Sr", "Sr", "Sr", "Sr", "Sr", "Sr"], "cell": [[5.643, 0.0, 0.0], [0.0, 5.643, 0.0], [-0.110107, -0.075702, 47.732429]], "positions": [[1.152411, 1.556746, 47.68844], [1.034539, 1.720764, 8.228052], [0.997073, 1.694405, 16.475738], [3.849836, 1.042958, 8.423033], [3.805287, 1.014479, 16.667216], [1.526092, 4.304315, 47.630917], [1.713085, 4.544986, 8.074041], [1.669766, 4.518047, 16.330627], [4.528383, 3.867181, 8.269022], [4.488975, 3.843487, 16.512596], [0.202156, 5.499504, 2.102364], [0.120834, 5.462238, 10.315587], [0.070561, 5.423556, 18.573851], [2.613058, 2.898234, 2.093298], [2.58688, 2.913397, 10.359566], [2.530431, 2.876166, 18.611168], [1.611801, 1.26815, 4.171238], [1.542859, 1.258451, 12.393014], [1.488603, 1.222992, 20.671349], [4.296689, 1.555284, 3.915559], [4.226306, 1.508088, 12.176184], [4.149815, 1.469647, 20.462769], [1.334951, 4.063942, 4.319774], [1.296576, 4.052328, 12.569427], [1.196788, 3.992107, 20.795805], [4.021946, 4.336462, 4.065083], [3.980024, 4.301965, 12.352597], [3.90366, 4.288367, 20.577457], [5.430937, 0.109499, 6.186038], [5.402048, 0.098179, 14.430025], [2.996157, 2.687789, 6.133008], [2.936003, 2.647019, 14.386045], [2.792894, 2.688963, 22.629725], [-0.011637, 0.037361, 0.071629], [5.602961, 5.615472, 8.248537], [5.56019, 5.595749, 16.5001], [2.781461, 2.793972, 8.248537], [2.745448, 2.76989, 16.496783], [5.627358, 5.636493, 4.137561], [5.582941, 5.601708, 12.372806], [5.545416, 5.621456, 20.632442], [2.79055, 2.806768, 4.109119], [2.761441, 2.780208, 12.372806], [2.762434, 2.783145, 20.625193], [2.807471, 5.643589, 2.12307], [2.758975, 5.59584, 10.403935], [2.714251, 5.591818, 18.657694], [0.020992, 2.871081, 2.076895], [0.023901, 2.823578, 10.333912], [0.017897, 2.836261, 18.599123], [2.808228, -0.015089, 6.095559], [2.763908, 5.607577, 14.341677], [5.526794, 2.772472, 6.164537], [5.498982, 2.736838, 14.411699], [5.704155, 2.925103, 22.689573], [1.283644, 1.289174, 24.545009], [1.300559, 1.335138, 32.218414], [1.314687, 1.366047, 39.924507], [4.093253, 1.273312, 24.736687], [4.122059, 1.334958, 32.416964], [4.117961, 1.380705, 40.13896], [3.982476, 1.246799, 0.23212], [1.31936, 4.126941, 24.468876], [1.300727, 4.156638, 32.218414], [1.281955, 4.189289, 39.91349], [4.107393, 4.106678, 24.704004], [4.122227, 4.156458, 32.416964], [4.125073, 4.204132, 40.129307], [4.373546, 3.999687, 0.178171], [0.037413, 5.528014, 26.529124], [0.036432, 5.567328, 34.244532], [0.059072, 5.554076, 41.950637], [2.554132, 2.780097, 26.524956], [2.564854, 2.745828, 34.244532], [2.541011, 2.761984, 41.956559], [1.336261, 1.345582, 28.545741], [1.300559, 1.335138, 36.270649], [1.259603, 1.336108, 43.991928], [4.133267, 1.393182, 28.337777], [4.122059, 1.334958, 36.072099], [4.115953, 1.296099, 43.742831], [1.262521, 4.170421, 28.577376], [1.300727, 4.156638, 36.270649], [1.342612, 4.157212, 44.013807], [4.113021, 4.213047, 28.373646], [4.122227, 4.156458, 36.072099], [4.126407, 4.111023, 43.765553], [5.372607, 5.505266, 22.688041], [5.382247, 5.607743, 30.38967], [5.386354, 5.567268, 38.098217], [5.327787, 5.537942, 45.774544], [2.859534, 2.761809, 30.387605], [2.857932, 2.745768, 38.098217], [2.893838, 2.68837, 45.835165], [5.556007, 5.690861, 24.615595], [5.532893, 5.567298, 32.317689], [5.535034, 5.476224, 40.019922], [2.780727, 2.830256, 24.575196], [2.711393, 2.745798, 32.317689], [2.71002, 2.655866, 40.039819], [2.813912, 2.862468, 0.102575], [5.53751, 5.454213, 28.4673], [5.532893, 5.567298, 36.171374], [5.524997, 5.703838, 43.85969], [2.723889, 2.634581, 28.447388], [2.711393, 2.745798, 36.171374], [2.719371, 2.877888, 43.912294], [2.710666, 5.550071, 26.54256], [2.707276, 5.56725, 34.244532], [2.70256, 5.574868, 41.942768], [5.569129, 2.756206, 26.531544], [5.53701, 2.74575, 34.244532], [5.541535, 2.764815, 41.943041], [2.746927, 5.637585, 22.667491], [2.71773, 5.518137, 30.40135], [2.71551, 5.567346, 38.098217], [2.709978, 5.684216, 45.782072], [5.531529, 2.6927, 30.398252], [5.528776, 2.745846, 38.098217], [5.536601, 2.852995, 45.782036]]}}, "run_times": ["r²SCAN relaxation of a strained layer in the DFT code, 4 runs (20 atoms): 23 to 200 s each on 16 vCPUs (AMD EPYC, Intel Xeon).", "r²SCAN bands and permittivity of a strained layer in the DFT code, 2 runs (20 atoms): 62 to 269 s each on 16 vCPUs (AMD EPYC, Intel Xeon).", "r²SCAN, HSE06, dielectric-dependent hybrid and spin–orbit levels of a strained layer in the DFT code, 2 runs (20 atoms): 100 to 502 s each on 16 vCPUs (AMD EPYC, Intel Xeon).", "r²SCAN relaxation of the superlattice (120 atoms): 693 s on 16 vCPUs (Intel Xeon)."]}